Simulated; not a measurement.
{"formula": "NbCoAs", "space_group": "Pnma", "property": "magnetocrystalline anisotropy and orbital moments", "method": {"name": "r²SCAN with spin–orbit coupling, in the projected form, by second variation, summed by tetrahedra, without the spins' canting", "program": "dft", "known_error": "On 20 ferromagnetic metals in our tests, given their measured structures and orders, it had the measured easy direction for 16 and the anisotropy constant within a factor of two for 10, but another order can reverse its sign. r²SCAN has no unique form for spins that can tilt. On 60 random magnets with small cells, in the DFT code but with smearing, older PAW data and coarser k-meshes, the spin–orbit part in its multicollinear form, which we trust less, differed from the projected form's by a median of 21%, and had the other sign for 6."}, "notes": ["The anisotropy field is 2K/M, the magnetic hardness is √(K/μ₀M²), and the bound on the energy product is for a coercivity as large as that field.", "The anisotropy is for 0 K, and includes the dipolar energy. We haven't tested the orbital moments against measurements.", "The remaining notes are on the crystal's structure and ground state.", "r²SCAN puts the magnetic metals Cr, Fe and Co too low in energy beside many of their compounds, so one that has been made can seem unstable, most of all where that element is among its competing phases.", "r²SCAN can give a metal moments that are too large, or that the real one lacks, and can choose the wrong order."], "values": {"anisotropy_constant_MJ_per_m3": 0.55, "anisotropy_energy_meV_per_magnetic_atom": 0.14, "easy_axis": "c", "hard_axis": "b", "direction_is_clear_of_the_k_point_error": true, "anisotropy_field_T": 6.0, "magnetic_hardness_parameter": 3.64, "bound_on_the_energy_product_kJ_per_m3": 10, "spin_magnetisation_T": 0.23, "orbital_moments_μB": {"spins along c": {"Nb": -0.006, "Co": 0.042}, "spins along a": {"Nb": -0.005, "Co": 0.033}}}, "structure": {"cell": {"a": 6.302, "b": 3.715, "c": 7.139}, "sites": [["Nb", "4c", 0.02, 0.25, 0.1712], ["Co", "4c", 0.1462, 0.25, 0.5659], ["As", "4c", 0.28, 0.25, 0.8793]], "relaxed_in": "r²SCAN", "starting_structure": "a calculated one from the Materials Project"}, "ground_state": {"method": "r²SCAN", "program": "dft", "energy_above_hull_meV_per_atom": 32, "magnetic_order": "ferromagnetic"}, "notes_on_the_results": {"notes": ["Spin–orbit coupling is added to the collinear state by second variation. In r²SCAN the spin moments within atomic spheres are Nb 0.03, Co 0.84 μB.", "The easiest direction is c. Spins along a cost 0.143 meV per magnetic atom more, and along b, the hardest, 0.194. The barrier between the first two is K = 0.55 MJ/m³, to within about 0.03 from the k-points and how they are summed.", "In meV per magnetic atom, the energy along a less that along c is made of +0.138 from spin–orbit coupling in second variation with smearing, +0.006 from removing the smearing and −0.001 from the dipolar fields between the atoms (without a sample's shape). Half the change in each element's spin–orbit energy is Nb +0.051, Co +0.078, As +0.007. That splits what two elements cause together equally between them, and would add up to the first part if second order were exact.", "Orbital moments are means over a site's atoms, projected on orthogonalised (Löwdin) atomic orbitals, in second variation, and positive where parallel to the atom's spin.", "The dipolar part is summed over the spin density of the run without spin–orbit coupling. It leaves out each atom's field on itself, taking an atom to be all the points that lie nearest to it.", "In its projected form, r²SCAN sees the spin density only along the direction that is being tested, so a tilt of the spins away from that direction has no exchange field. Symmetry lets the spins cant when they lie along some of these directions. The projected form leaves out the energy of that canting, which can exceed the whole anisotropy, and reverse its sign.", "The finest k-mesh has 2,000 points. The directions' energies are summed on it by tetrahedra, which have no smearing but converge more slowly with the k-mesh. The density, the spin and orbital moments and the elements' shares have a Gaussian smearing of 0.1 eV. The PAW data and the cutoff, of 561 eV, are the defaults of the DFT code."]}, "run_times": {"this_property": ["r²SCAN single point (12 atoms, 250 k-points, spin-polarised): 23 s on 8 vCPUs (Intel Xeon).", "NumPy and SciPy, dipolar sum over the spin density: 5 s on 8 vCPUs (Intel Xeon).", "r²SCAN single point with force-theorem magnetic anisotropy, continued from the converged state (12 atoms, 250 k-points, 2,000-point k-mesh for the non-self-consistent bands, spin-polarised): 3.1 min on 8 vCPUs (Intel Xeon).", "Together these used 29 vCPU-minutes."]}}